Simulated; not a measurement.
{"formula": "Sc3Sb2Se", "space_group": "Immm", "property": "relaxed structure and formation energy", "method": {"name": "r²SCAN", "program": "dft", "known_error": "On compounds other than oxides and halides in our tests, it missed measured formation enthalpies by 0.06 eV per atom and volumes by 1.6% on average. Its competing phases and elements may have used one too. Put on one zero, their energies agreed within 0.13 meV per atom in nine of ten, but about one magnetic run in fifty ended in another state."}, "notes": ["A learned potential took the relaxation's first steps, and DFT finished it. No distortion of lower symmetry was looked for, except any that an order of spins or orbitals brings, so the crystal may be unstable against one.", "The values with spin–orbit coupling rest on a further run, with no atom moved. All the others leave it out.", "The hull is built from a list of measured and predicted phases of these elements, in the same method. Most of those were relaxed by a learned potential and then loosely by DFT, which in a few left the potential's cell as it was.", "In our tests the cohesive energies of 22 transition metals missed by 0.4 eV per atom on average, and a compound carries its elements' errors in proportion.", "The states at the Fermi level are averaged over about 0.1 eV.", "A label such as Sc1 counts that element's sites, in the structure's order.", "Our list of phases has no other structure of this formula, so none was compared."], "structure": {"cell": {"a": 4.049, "b": 5.772, "c": 12.207}, "sites": [["Sc", "2a", 0, 0, 0], ["Sc", "4i", 0, 0, 0.3406], ["Sb", "4j", 0.5, 0, 0.1691], ["Se", "2d", 0.5, 0, 0.5]], "relaxed_in": "r²SCAN", "before_relaxation": {"source": "a calculated one from the Alexandria database", "space_group": "Immm", "cell": {"a": 4.05, "b": 5.789, "c": 12.222}, "sites": [["Sc", "2a", 0, 0, 0], ["Sc", "4i", 0, 0, 0.3421], ["Sb", "4j", 0.5, 0, 0.1698], ["Se", "2d", 0.5, 0, 0.5]]}}, "values": {"formation_energy_eV_per_atom": -1.35, "energy_above_hull_meV_per_atom": 20, "cohesive_energy_eV_per_atom": 4.63, "band_gap_eV": 0.0, "states_at_fermi_level_per_eV_per_atom": 0.37, "unenhanced_sommerfeld_coefficient_mJ_per_K2_per_mol_of_atoms": 0.87, "density_g_per_cm3": 5.32, "volume_Å3_per_atom": 23.78, "magnetic_order": "none", "formation_energy_with_spin_orbit_eV_per_atom": -1.35, "band_gap_with_spin_orbit_eV": 0.0, "states_at_fermi_level_with_spin_orbit_per_eV_per_atom": 0.37, "dimensions_of_bonding": 3, "is_polar": false, "nearest_neighbours_Å": {"Sc–Se": 2.81, "Sc–Sb": 2.89}, "neighbours": {"Sc1": "2 Se at 2.89 Å and 4 Sb at 2.89 Å", "Sc2": "2 Se at 2.81 Å and 4 Sb (2 at 2.89 and 2 at 2.91 Å)", "Sb": "6 Sc (4 at 2.89 and 2 at 2.91 Å) [octahedron]", "Se": "6 Sc (4 at 2.81 and 2 at 2.89 Å) [SeSc₆ octahedron]"}, "shortest_distances_of_other_pairs_Å": {"Sc–Sc": 3.89}, "lowest_mixture_of_other_formulas": [{"formula": "Sc2SbSe", "space_group": "Pnma", "share_of_atoms": 0.667, "formation_energy_eV_per_atom": -1.494, "structure_is_by_analogy": true}, {"formula": "ScSb", "space_group": "Fm-3m", "share_of_atoms": 0.333, "formation_energy_eV_per_atom": -1.121, "structure_is_from": "the Materials Project"}], "energy_above_that_mixture_meV_per_atom": 20}, "notes_on_the_results": {"notes": ["The formation energy is relative to hcp Sc (ferromagnetic in r²SCAN, unlike the real metal; the moments lower it by about 40 meV per atom), rhombohedral Sb and trigonal Se.", "The relaxed crystal is itself among the listed phases, one from Alexandria.", "No lower state came from starting with parallel spins."]}, "run_times": {"relaxation_and_ground_state": ["The learned potential PET-MAD, first guess at the structure, which DFT may not use (6 atoms): 10 s on 4 vCPUs (Intel Xeon).", "r²SCAN single point, 5 runs (6 atoms): from 4 s (240 k-points, light settings) to 9 s (576 k-points) on 4 vCPUs, summing to 37 s.", "r²SCAN relaxation (6 atoms, 243 k-points, 4 steps): 3 s on one H100 GPU.", "r²SCAN single point with band energies (6 atoms, 320 k-points, bands at 249 k-points): 14 s on 4 vCPUs (Intel Xeon 6975P-C).", "r²SCAN single point with density of states (6 atoms, 135 k-points, 1,080-point k-mesh for the density of states): 7 s on 4 vCPUs (AMD EPYC 9R45).", "r²SCAN+SOC single point with density of states (6 atoms, 135 k-points, 1,080-point k-mesh for the density of states): 3 s on one H100 GPU.", "Together these used 4.5 vCPU-minutes and 7 s of an H100."]}}